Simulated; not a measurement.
{"formula": "Sr2Zn2In", "space_group": "Cmmm", "property": "plasma frequency and Fermi velocity", "method": {"name": "r²SCAN", "program": "The DFT code and BoltzTraP2 26.3.1", "known_error": "In our tests on 28 metals, its plasma frequencies missed the measured ones by 13% in the median and were mostly too high, most of all in the magnets Fe and FeSn, at 1.7 and 2.6 times the measured."}, "notes": ["BoltzTraP2 interpolated the bands from 264 irreducible k-points. The sums over the Fermi surface are at 300 K, without spin–orbit coupling. The plasma frequency is Drude's, unscreened. All electrons are taken to have one mean free path λ, which isn't calculated. Correlations that make electrons heavier are left out."], "caution": "The crystal's structure or ground state is in some doubt; see the notes after the results.", "values": {"plasma_frequency_eV": 4.74, "rms_fermi_velocity_1e5_m_per_s": 7.04, "resistivity_times_mean_free_path_1e-16_ohm_m2": 16.2, "lowest_plasma_frequency_eV": 2.81, "highest_plasma_frequency_eV": 5.46, "resistivity_times_mean_free_path_along_best_axis_1e-16_ohm_m2": 12.1, "resistivity_times_mean_free_path_along_worst_axis_1e-16_ohm_m2": 45.0}, "structure": {"cell": {"a": 4.481, "b": 14.988, "c": 4.184}, "sites": [["Sr", "4i", 0, 0.1239, 0], ["Zn", "4j", 0, 0.2935, 0.5], ["In", "2c", 0.5, 0, 0.5]], "relaxed_in": "r²SCAN", "starting_structure": "a calculated one from the Alexandria database"}, "ground_state": {"method": "r²SCAN", "program": "dft", "energy_above_hull_meV_per_atom": 27, "magnetic_order": "none"}, "notes_on_the_results": {"notes": ["The plasma frequency is 5.46 eV along a, 5.44 along c and 2.81 along b, with a root mean square of 4.74. On their own k-mesh, these sums have 0.49 states per eV and atom at the Fermi level.", "The resistivity times λ is 12.1 × 10⁻¹⁶ Ω m² along a, 12.4 along c and 45.0 along b, with a harmonic mean of 16.2.", "The remaining notes are on the crystal's structure and ground state.", "Another structure of this formula, one from Alexandria in space group C2/c, lies 22 meV per atom below the crystal."]}, "run_times": {"this_property": ["r²SCAN single point with band energies, 2 runs (5 atoms, 336 k-points): 13 s (bands at 110 k-points) and 15 s (bands at 264 k-points) on 4 vCPUs (AMD EPYC).", "r²SCAN single point with band energies (5 atoms, 336 k-points, bands at 320 k-points): 10 s on 16 vCPUs (AMD EPYC).", "BoltzTraP2, band interpolation and Boltzmann transport, 2 runs (5 atoms, 5 bands): 12 s (110 irreducible k-points) and 14 s (264 irreducible k-points) on 4 vCPUs (Intel Xeon).", "Together these used 6.3 vCPU-minutes."]}}